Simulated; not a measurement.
{"formula": "Li3BiS3", "space_group": "R-3", "property": "Bader charges", "method": {"name": "r²SCAN, with Bader's analysis of the density", "program": "our DFT code", "known_error": "In our tests on over 100 crystals, our DFT code's and VASP's mean charges of an element differed by 0.01 e in the median, and by about 0.3 e at most, in perchlorates, where our DFT code's match a calculation with all the electrons."}, "notes": ["A Bader charge is not an oxidation state: in a salt it's usually smaller, and in an alloy it also counts how the atoms share the space.", "Our own script averages the atoms' charges, and gives any maximum of the density on a bond between two like atoms of a non-metal or metalloid to those atoms.", "The values leave out spin–orbit coupling.", "The remaining notes are on the crystal's structure and ground state.", "Without spin–orbit coupling, the gap in r²SCAN of a compound of Pb, Bi or Po can be far wider than the real one, as it is in PbTe and Bi₂Te₃.", "With spin–orbit coupling a gap in r²SCAN is usually too narrow, so it needn't be nearer the real one than the gap without."], "values": {"mean_charges_e": {"Li": 0.89, "Bi": 1.39, "S": -1.35}, "mean_basin_volumes_Å3": {"Li": 3.7, "Bi": 22.0, "S": 36.3}}, "structure": {"cell": {"a": 7.091, "c": 19.706}, "sites": [["Li", "18f", 0.012, 0.3057, 0.1205], ["Bi", "6c", 0, 0, 0.3284], ["S", "18f", 0.0097, 0.3682, 0.913]], "relaxed_in": "r²SCAN", "starting_structure": "a calculated one from the Materials Project"}, "ground_state": {"method": "r²SCAN", "program": "our DFT code", "energy_above_hull_meV_per_atom": 31, "magnetic_order": "none"}, "run_times": {"this_property": ["Our DFT code, r²SCAN single point with Bader charges (14 atoms, 162 k-points): 16 s on 4 vCPUs (Intel Xeon)."]}}